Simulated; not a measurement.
{"formula": "ZnSnBiSb", "space_group": "R3m", "property": "Mössbauer parameters", "of": {"nucleus": "119Sn"}, "method": {"name": "r²SCAN+rVV10", "program": "dft", "known_error": "In our tests its isomer shifts missed 27 measured ones by 0.12 mm/s on average, and its splittings were typically a quarter off, and too large for tin(II)."}, "notes": ["The parameters are for atoms at rest. Velocities are for the γ ray of 23.87 keV. The splitting has the sign of eQVzz, for the excited level's tabulated quadrupole moment Q of −132 mb (Stone, IAEA, INDC(NDS)-0833, 2021).", "The isomer shift is against CaSnO₃ or SnO₂, from the density at the nucleus by a straight line that is fitted to the measured shifts of 27 sites. How well it ranks similar crystals hasn't been tested.", "Spin–orbit coupling is left out, which can move the gradients at and beside Sn, Bi and Sb. In our tests it moved some heavy elements' by next to nothing, and Bi's in Bi₂Se₃ by over half."], "structure": {"cell": {"a": 4.526, "c": 21.973}, "sites": [["Zn", "3a", 0, 0, 0], ["Sn", "3a", 0, 0, 0.4872], ["Bi", "3a", 0, 0, 0.356], ["Sb", "3a", 0, 0, 0.877]], "relaxed_in": "r²SCAN+rVV10", "starting_structure": "a calculated one from the Alexandria database"}, "values": {"sites": {"Sn": {"isomer_shift_mm_per_s": 2.19, "quadrupole_splitting_mm_per_s": 0.71, "Vzz_1e21_V_per_m2": -8.62, "asymmetry": 0, "Vzz_axis": "along c (towards a neighbouring Bi)"}}}, "ground_state": {"method": "r²SCAN+rVV10", "program": "dft", "energy_above_hull_meV_per_atom": 84, "magnetic_order": "none"}, "notes_on_the_results": {"notes": ["By Löwdin's projections, Sn's valence shell holds 1.48 s and 2.39 p electrons, of which the p orbital along the axis of Vzz holds 0.84 electrons, and the two across it 0.78 each on average. These counts move charge from anions to cations, so they compare only between sites with like neighbours, and to about 0.03 electron. In our tests an imbalance of under 0.2 electron followed the gradient poorly. In a few test crystals an s electron was worth about +3.6 mm/s of shift, and a p electron −0.4.", "The remaining notes are on the crystal's structure and ground state.", "Spin–orbit coupling takes the ground state's density of states at the Fermi level from 0.15 to 0.18 per eV per atom."]}, "run_times": {"this_property": ["r²SCAN+rVV10 single point with electric field gradients, 2 runs (4 atoms): 13 s (2,916 k-points) and 31 s (8,788 k-points) on 16 vCPUs (AMD EPYC).", "r²SCAN+rVV10 single point (4 atoms, 1,728 k-points): 45 s on 4 vCPUs (AMD EPYC).", "Together these used 15 vCPU-minutes."]}}